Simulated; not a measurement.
{"formula": "AuSn4As3", "space_group": "R3m", "property": "band gap", "method": {"name": "HSE06, without phonons or spin–orbit coupling, but for the values that name the coupling", "program": "dft", "known_error": "In our tests HSE06 closed several narrow gaps, of up to 0.3 eV, and an optical one of 0.75 eV. A zero can also be false where the real crystal has a lower symmetry."}, "values": {"band_gap_eV": 0.0, "band_gap_with_spin_orbit_eV": 0.0}, "structure": {"cell": {"a": 4.068, "c": 50.571}, "sites": [["Au", "3a", 0, 0, 0], ["Sn", "3a", 0, 0, 0.0525], ["Sn", "3a", 0, 0, 0.3083], ["Sn", "3a", 0, 0, 0.5634], ["Sn", "3a", 0, 0, 0.7978], ["As", "3a", 0, 0, 0.2563], ["As", "3a", 0, 0, 0.4884], ["As", "3a", 0, 0, 0.7447]], "relaxed_in": "r²SCAN+rVV10", "starting_structure": "a calculated one from the Alexandria database"}, "ground_state": {"method": "r²SCAN+rVV10", "program": "dft", "energy_above_hull_meV_per_atom": 107, "band_gap_eV": 0.0, "band_gap_with_spin_orbit_eV": 0.0, "magnetic_order": "none"}, "notes_on_the_results": {"notes": ["When HSE06 is made self-consistent with spin–orbit coupling, there is still no gap."]}, "run_times": {"this_property": ["HSE06 single point with band energies (8 atoms, 100 k-points, bands at 4 k-points): 49 s on 16 vCPUs (AMD EPYC).", "r²SCAN+SOC single point with band energies (8 atoms, 128 k-points, with a search for the band edges over many further k-points): 37 s on 16 vCPUs (AMD EPYC).", "HSE06+SOC single point with band energies (8 atoms, 100 k-points, bands at 3 k-points): 8.5 min on 32 vCPUs (Intel Xeon).", "r²SCAN single point, 2 runs (8 atoms): 7 s (49 k-points) and 19 s (400 k-points) on 4 vCPUs (AMD EPYC).", "r²SCAN single point with band energies (8 atoms, 200 k-points, bands at 111 k-points): 16 s on 16 vCPUs (AMD EPYC).", "Together these used 5.0 vCPU-hours."]}}